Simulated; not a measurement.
{"material": "ZrO2 with Al on 6.25% of the cation sites and W on 3.12% of the cation sites, stress-free", "wanted": "its permittivity, stiffness and piezoelectric constants", "series": ["Fluorite oxides with 2 Al on cation sites and 1 W on cation sites, in a cell of 32 formula units, stress-free: the host changes", "ZrO2 with 2 X on cation sites and 1 W on cation sites, in a cell of 32 formula units, stress-free: the element X changes", "ZrO2 with 2n Al on cation sites and n W on cation sites, in a cell of 32 formula units, stress-free: the number n changes"], "method": "Plane-wave PAW DFT in our DFT code, at 0 K, in a neutral periodic cell of 32 formula units, Zr29Al2WO64, with a smooth cutoff centred at 570 eV (510 in HSE06). Structures were searched with the learned potential PET-MAD, and relaxed on the forces of r²SCAN+rVV10. The cations are in one fixed quasi-random arrangement. The search for the tetragonal phase leans against forms in which Hf and Zr lose their eighth bond, so such a form can lie lower. The cell's edges are relaxed and its angles held, but for the monoclinic one. Values in r²SCAN, PBEsol, LDA and HSE06 are each relaxed again in that functional, on its own lattice. Gaps are between the last filled and the first empty level on four k-points that include Γ, after a search for lower electronic states. Optical permittivities and Born charges are by perturbation theory, on k-points that our DFT code refines. The ions' harmonic response, the stiffness and the Berry phases are by finite differences on the k-point (¼, ¼, ¼), and in HSE06 on those four points.", "definitions": "Permittivities are relative and at fixed strain, stiffnesses are at fixed field, and piezoelectric constants are the proper ones. All are those of one domain, with no part from moving walls, hopping defects or a change of phase. Axes 1, 2 and 3 are x, y and z, which lie along or near each cell's a, b and c. In the polar phase a is the long axis, and c points along the polarisation as counted from the fluorite structure. The tetragonal phase has a cell like the fluorite's, and its fourfold axis is that of its largest shift, which is usually a. d33f is along c, with the plane across it clamped. A mean is a third of the trace. The effective polar frequency is that at which one vibration with all the Born charges' strength would give the ions' part of the permittivity. The shifts are means along axis 3, for a field or a strain along it, and linearity is tested only there. Coordinations are Hoppe's effective ones.", "known_errors": ["Mean errors of r²SCAN+rVV10 against measurements at room temperature, with marks that were set beforehand: monoclinic and polar fluorites' static permittivity, 17% on 4 values (mark 25%); bulk yttria-stabilised zirconia's static permittivity, 21% on 4 values (mark 20%) and 44% on 1 change with doping, which misses; doped tetragonal and cubic films' static permittivity, 41% on 6 values (mark 25%), which misses; yttria-stabilised zirconia's optical permittivity, 9% on 1 value (mark 10%).", "For HfO2 and its alloys alone, the sizes were off by these amounts: static permittivity −31 to +145% (8 values).", "For ZrO2 and its alloys alone, the sizes were off by these amounts: static permittivity −11 to +27% (6 values); optical permittivity +9% (1 value).", "Laboratories differ by up to about half on these permittivities. Stiffnesses, piezoelectric constants, strained films and uncompensated vacancies weren't checked against measurements.", "Against denser k-meshes, in one or two doped cells, the semilocal permittivities, stiffnesses and e33 moved by 0.2% at most, and the shears' e by under 2%, but the one k-point splits tetragonal HfO2's two equal principal values by up to 6%.", "In 16 polar cells VASP, along our DFT code's patterns of shifts, differed on average by 2.9% in the ions' part of ε33, 3.7% in e33 and 0.6% in C33.", "In 3 doped hafnias, the standard deviation between two or three quasi-random arrangements was 0 to 2% in the monoclinic phase's mean static permittivity, 1 to 5% in the polar one's, 18 to 39% in the tetragonal one's and 7 to 43% in e33.", "In 5 doped zirconias, the standard deviation between two or three quasi-random arrangements was 0 to 1% in the monoclinic phase's mean static permittivity, 1 to 10% in the polar one's, 2 to 7% in the tetragonal one's and 3 to 32% in e33."], "doubts": ["Some of these results are doubtful; see the notes after them."], "phases": {"polar orthorhombic (Pca2₁)": {"mean_static_permittivity": {"r²SCAN+rVV10": 28.2, "r²SCAN": 29.6, "PBEsol": 29.2, "LDA": 25.7, "HSE06": 28.7}, "static_permittivity_11_22_33": {"r²SCAN+rVV10": [20.5, 29.7, 34.5], "r²SCAN": [20.8, 31.3, 36.8], "PBEsol": [21.8, 31.3, 34.6], "LDA": [20.7, 27.8, 28.6], "HSE06": [20.3, 30.4, 35.2]}, "mean_optical_permittivity": {"r²SCAN+rVV10": 4.99, "r²SCAN": 4.95, "PBEsol": 5.45, "LDA": 5.48, "HSE06": 4.61}, "e33_C_per_m2": {"r²SCAN+rVV10": -2.29, "r²SCAN": -2.14, "PBEsol": -2.27, "LDA": -2.07, "HSE06": -2.08}, "e31_C_per_m2": {"r²SCAN+rVV10": -2.55, "r²SCAN": -2.7, "PBEsol": -2.65, "LDA": -1.89, "HSE06": -2.94}, "e32_C_per_m2": {"r²SCAN+rVV10": -2.43, "r²SCAN": -2.32, "PBEsol": -2.39, "LDA": -2.03, "HSE06": -2.19}, "e15_C_per_m2": {"r²SCAN+rVV10": -0.38, "r²SCAN": -0.44, "PBEsol": -0.4, "LDA": -0.29, "HSE06": -0.52}, "e24_C_per_m2": {"r²SCAN+rVV10": 0.94, "r²SCAN": 0.93, "PBEsol": 0.9, "LDA": 0.9, "HSE06": 0.77}, "d33_pm_per_V": {"r²SCAN+rVV10": -3.8, "r²SCAN": -3.3, "PBEsol": -3.9, "LDA": -3.7, "HSE06": -3.3}, "d31_pm_per_V": {"r²SCAN+rVV10": -6.4, "r²SCAN": -8.3, "PBEsol": -7.3, "LDA": -2.9, "HSE06": -10.7}, "d32_pm_per_V": {"r²SCAN+rVV10": -3.6, "r²SCAN": -3.0, "PBEsol": -3.5, "LDA": -2.9, "HSE06": -2.1}, "d15_pm_per_V": {"r²SCAN+rVV10": -6.9, "r²SCAN": -10.6, "PBEsol": -7.8, "LDA": -3.6, "HSE06": -14.5}, "d24_pm_per_V": {"r²SCAN+rVV10": 12.6, "r²SCAN": 12.7, "PBEsol": 12.6, "LDA": 11.5, "HSE06": 9.9}, "d33f_pm_per_V": {"r²SCAN+rVV10": -6.32, "r²SCAN": -5.97, "PBEsol": -6.61, "LDA": -5.57, "HSE06": -5.74}, "C11_C22_C33_GPa": {"r²SCAN+rVV10": [293, 365, 371], "r²SCAN": [266, 366, 372], "PBEsol": [281, 350, 353], "LDA": [358, 380, 373], "HSE06": [247, 377, 379]}, "C23_C13_C12_GPa": {"r²SCAN+rVV10": [121, 85, 112], "r²SCAN": [125, 78, 106], "PBEsol": [115, 82, 106], "LDA": [129, 113, 142], "HSE06": [127, 66, 100]}, "C44_C55_C66_GPa": {"r²SCAN+rVV10": [75, 56, 98], "r²SCAN": [73, 43, 89], "PBEsol": [71, 55, 95], "LDA": [80, 80, 116], "HSE06": [76, 37, 88]}, "Hill_bulk_and_shear_moduli_GPa": {"r²SCAN+rVV10": [182, 89], "r²SCAN": [176, 81], "PBEsol": [174, 86], "LDA": [208, 102], "HSE06": [170, 80]}, "gap_eV": {"r²SCAN+rVV10": 3.07, "r²SCAN": 3.13, "PBEsol": 2.68, "LDA": 2.62, "HSE06": 4.31}, "lattice_constants_A": {"r²SCAN+rVV10": [5.297, 5.031, 5.068], "r²SCAN": [5.32, 5.041, 5.081], "PBEsol": [5.279, 5.021, 5.056], "LDA": [5.21, 4.982, 5.01], "HSE06": [5.309, 5.025, 5.068]}, "what_explains_them_in_r²SCAN+rVV10": {"volume_per_cation_site_A3": 33.76, "density_g_per_cm3": 6.006, "by_element": {"Al": {"coordination": 5.5, "bond_A": 1.947, "bader_charge_e": 2.6, "mean_born_charge_e": 3.47, "shift_against_O_pm_per_MV_per_cm": 0.52, "shift_against_O_pm_per_percent_of_strain": -0.18}, "Zr": {"coordination": 6.4, "bond_A": 2.133, "bader_charge_e": 2.69, "mean_born_charge_e": 5.36, "shift_against_O_pm_per_MV_per_cm": 1.33, "shift_against_O_pm_per_percent_of_strain": -1.59}, "W": {"coordination": 5.4, "bond_A": 1.896, "bader_charge_e": 3.14, "mean_born_charge_e": 6.9, "shift_against_O_pm_per_MV_per_cm": 1.17, "shift_against_O_pm_per_percent_of_strain": -1.71}, "O": {"coordination": 3.1, "bond_A": 2.106, "bader_charge_e": -1.35, "mean_born_charge_e": -2.64}}, "largest_shear_stress_that_the_held_shape_leaves_GPa": 1.6, "anions'_mean_polar_shift_A": 0.222, "effective_polar_frequency_per_cm": 284, "ions'_part_of_the_permittivity_33": {"linear": 29.5, "between fields of ±1 MV/cm": 29.9}, "with_the_ions_clamped": {"e33_C_per_m2": 0.57, "C33_GPa": 439}, "ions'_part_of_e33_C_per_m2": {"linear": -2.86, "between strains of ±0.5%": -2.88}}}, "tetragonal (P4₂/nmc)": {"mean_static_permittivity": {"r²SCAN+rVV10": 39.8, "r²SCAN": 40.8, "PBEsol": 42.5, "LDA": 39.1, "HSE06": 29.9}, "static_permittivity's_principal_values": {"r²SCAN+rVV10": [18.7, 43.4, 57.4], "r²SCAN": [18.7, 43.2, 60.4], "PBEsol": [19.9, 44.3, 63.1], "LDA": [20.1, 44.6, 52.6], "HSE06": [18.2, 33.3, 38.3]}, "mean_optical_permittivity": {"r²SCAN+rVV10": 4.99, "r²SCAN": 4.95, "PBEsol": 5.44, "LDA": 5.47, "HSE06": 4.6}, "Hill_bulk_and_shear_moduli_GPa": {"r²SCAN+rVV10": [178, 47]}, "gap_eV": {"r²SCAN+rVV10": 3.37, "r²SCAN": 3.4, "PBEsol": 3.0, "LDA": 2.91, "HSE06": 4.67}, "lattice_constants_A": {"r²SCAN+rVV10": [5.244, 5.063, 5.07], "r²SCAN": [5.271, 5.075, 5.081], "PBEsol": [5.226, 5.054, 5.06], "LDA": [5.153, 5.015, 5.023], "HSE06": [5.259, 5.074, 5.065]}, "share_of_Hf_and_Zr_with_eight_bonds_of_those_that_vacancies_allow": {"r²SCAN+rVV10": 0.62, "r²SCAN": 0.59, "PBEsol": 0.66, "LDA": 0.79, "HSE06": 0.48}, "what_explains_them_in_r²SCAN+rVV10": {"volume_per_cation_site_A3": 33.65, "density_g_per_cm3": 6.025, "by_element": {"Al": {"coordination": 4.0, "bond_A": 1.81, "bader_charge_e": 2.59, "mean_born_charge_e": 3.25, "shift_against_O_pm_per_MV_per_cm": 1.39}, "Zr": {"coordination": 6.3, "bond_A": 2.136, "bader_charge_e": 2.69, "mean_born_charge_e": 5.38, "shift_against_O_pm_per_MV_per_cm": 1.82}, "W": {"coordination": 5.3, "bond_A": 1.888, "bader_charge_e": 3.15, "mean_born_charge_e": 6.92, "shift_against_O_pm_per_MV_per_cm": 0.22}, "O": {"coordination": 3.0, "bond_A": 2.094, "bader_charge_e": -1.35, "mean_born_charge_e": -2.65}}, "largest_shear_stress_that_the_held_shape_leaves_GPa": 0.3, "anions'_mean_tetragonal_shift_along_a_b_c_A": [0.33, 0.02, 0.06], "effective_polar_frequency_per_cm": 231, "ions'_part_of_the_permittivity_33": {"linear": 41.5, "between fields of ±1 MV/cm": 41.6}}}, "monoclinic (P2₁/c)": {"mean_static_permittivity": {"r²SCAN+rVV10": 20.0, "r²SCAN": 20.4, "PBEsol": 20.8, "LDA": 19.8, "HSE06": 19.7}, "static_permittivity's_principal_values": {"r²SCAN+rVV10": [16.3, 20.8, 22.8], "r²SCAN": [16.7, 21.1, 23.4], "PBEsol": [17.2, 21.6, 23.8], "LDA": [16.3, 20.6, 22.5], "HSE06": [16.4, 20.2, 22.4]}, "mean_optical_permittivity": {"r²SCAN+rVV10": 4.85, "r²SCAN": 4.82, "PBEsol": 5.29, "LDA": 5.29, "HSE06": 4.49}, "Hill_bulk_and_shear_moduli_GPa": {"r²SCAN+rVV10": [193, 83]}, "gap_eV": {"r²SCAN+rVV10": 2.89, "r²SCAN": 2.95, "PBEsol": 2.51, "LDA": 2.47, "HSE06": 4.12}, "lattice_constants_A": {"r²SCAN+rVV10": [5.326, 5.112, 5.16], "r²SCAN": [5.352, 5.129, 5.16], "PBEsol": [5.305, 5.103, 5.158], "LDA": [5.248, 5.06, 5.13], "HSE06": [5.335, 5.121, 5.142]}, "what_explains_them_in_r²SCAN+rVV10": {"angles_deg": [90.0, 90.0, 98.9], "volume_per_cation_site_A3": 34.7, "density_g_per_cm3": 5.843, "by_element": {"Al": {"coordination": 5.3, "bond_A": 1.939, "bader_charge_e": 2.6, "mean_born_charge_e": 3.49, "shift_against_O_pm_per_MV_per_cm": 0.68}, "Zr": {"coordination": 6.6, "bond_A": 2.133, "bader_charge_e": 2.68, "mean_born_charge_e": 5.29, "shift_against_O_pm_per_MV_per_cm": 0.59}, "W": {"coordination": 5.9, "bond_A": 1.946, "bader_charge_e": 3.13, "mean_born_charge_e": 6.67, "shift_against_O_pm_per_MV_per_cm": 0.55}, "O": {"coordination": 3.3, "bond_A": 2.113, "bader_charge_e": -1.34, "mean_born_charge_e": -2.61}}, "largest_shear_stress_that_the_held_shape_leaves_GPa": 0.9, "effective_polar_frequency_per_cm": 347, "ions'_part_of_the_permittivity_33": {"linear": 15.8, "between fields of ±1 MV/cm": 15.8}}}}, "changes": {"from": "ZrO2, stress-free", "the polar phase's mean static permittivity": {"r²SCAN+rVV10": 3.2, "r²SCAN": 3.8, "PBEsol": 2.8, "LDA": 1.2, "HSE06": 3.9, "methods_agree_on_the_sign": "yes"}, "the polar phase's e33, in C/m²": {"r²SCAN+rVV10": -0.63, "r²SCAN": -0.66, "PBEsol": -0.71, "LDA": -0.29, "HSE06": -0.67, "methods_agree_on_the_sign": "yes"}, "the polar phase's d33 with its plane clamped, in pm/V": {"r²SCAN+rVV10": -1.89, "r²SCAN": -2.07, "PBEsol": -2.32, "LDA": -0.81, "HSE06": -2.18, "methods_agree_on_the_sign": "yes"}, "the tetragonal phase's mean static permittivity": {"r²SCAN+rVV10": -8.9, "r²SCAN": -16.0, "PBEsol": -9.0, "LDA": -1.1, "HSE06": -22.4, "methods_agree_on_the_sign": "yes"}, "the monoclinic phase's mean static permittivity": {"r²SCAN+rVV10": 0.2, "r²SCAN": 0.3, "PBEsol": 0.2, "LDA": 0.3, "HSE06": 0.5, "methods_agree_on_the_sign": "too close to tell"}}, "r²SCAN+rVV10_structure_of_the_polar_phase": {"cell_A": [[10.593, 0.0, 0.0], [0.0, 10.061, 0.0], [0.0, 0.0, 10.136]], "fractional_positions": {"Al": "0.9714 0.0050 0.9926; 0.4686 0.5049 0.4892", "Zr": "0.9824 0.9883 0.5024; 0.0175 0.7676 0.7594; 0.0148 0.7637 0.2457; 0.9866 0.4880 0.0015; 0.0006 0.4943 0.4915; 0.0162 0.2467 0.7464; 0.0136 0.2473 0.2419; 0.7619 0.9882 0.7535; 0.7669 0.9982 0.2458; 0.7393 0.7575 0.0050; 0.7295 0.7587 0.4957; 0.7667 0.4930 0.2556; 0.7255 0.2557 0.0076; 0.7393 0.2613 0.5049; 0.4933 0.9918 0.9973; 0.4860 0.9947 0.5035; 0.5074 0.7459 0.7378; 0.5146 0.7540 0.2510; 0.4805 0.4883 0.0084; 0.5103 0.2597 0.7523; 0.5155 0.2674 0.2678; 0.2643 0.9904 0.7585; 0.2700 0.9903 0.2481; 0.2370 0.7574 0.0019; 0.2328 0.7587 0.5027; 0.2685 0.4930 0.7450; 0.2624 0.4902 0.2521; 0.2313 0.2495 0.0000; 0.2404 0.2524 0.4948", "W": "0.7850 0.4976 0.7402", "O": "0.8574 0.8486 0.8693; 0.8839 0.8521 0.6219; 0.8602 0.8582 0.3697; 0.9018 0.8708 0.1142; 0.9324 0.5881 0.8174; 0.8197 0.5881 0.5822; 0.9305 0.5966 0.3282; 0.8218 0.5933 0.0776; 0.8461 0.3674 0.8662; 0.9037 0.3677 0.6243; 0.8640 0.3587 0.3757; 0.8843 0.3546 0.1210; 0.9292 0.0897 0.8336; 0.8231 0.0985 0.5875; 0.9290 0.0939 0.3316; 0.8244 0.0949 0.0739; 0.6104 0.8689 0.8714; 0.6346 0.8875 0.6234; 0.6123 0.8941 0.3745; 0.6458 0.8891 0.1236; 0.6874 0.6238 0.8164; 0.5674 0.6439 0.5660; 0.6840 0.6602 0.3208; 0.5721 0.6533 0.0731; 0.5940 0.3718 0.8971; 0.6700 0.3817 0.6643; 0.6063 0.4010 0.4066; 0.6338 0.3925 0.1419; 0.6729 0.1404 0.8417; 0.5746 0.1575 0.5801; 0.6836 0.1631 0.3319; 0.5723 0.1499 0.0939; 0.3610 0.8557 0.8752; 0.3845 0.8590 0.6260; 0.3636 0.8567 0.3757; 0.3995 0.8595 0.1235; 0.4314 0.5921 0.8323; 0.3259 0.5987 0.5738; 0.4321 0.5908 0.3270; 0.3173 0.5925 0.0815; 0.3522 0.3561 0.8735; 0.4128 0.3791 0.6235; 0.3628 0.3657 0.3815; 0.3841 0.3507 0.1303; 0.4302 0.0918 0.8276; 0.3233 0.0973 0.5846; 0.4294 0.1001 0.3358; 0.3219 0.0872 0.0708; 0.1021 0.9000 0.8955; 0.1338 0.8932 0.6344; 0.1114 0.8920 0.3816; 0.1561 0.8703 0.1427; 0.1802 0.6596 0.8242; 0.0698 0.6560 0.5824; 0.1754 0.6487 0.3357; 0.0682 0.6501 0.0747; 0.1029 0.3875 0.8699; 0.1511 0.3876 0.6183; 0.1128 0.3849 0.3679; 0.1341 0.3857 0.1207; 0.1810 0.1571 0.8213; 0.0712 0.1537 0.5719; 0.1825 0.1548 0.3206; 0.0676 0.1371 0.0722"}}, "notes_on_the_results": {"doubts": ["The polar phase's softest strain has a modulus of 56 GPa in r²SCAN+rVV10, 43 GPa in r²SCAN, 54 GPa in PBEsol, 77 GPa in LDA and 36 GPa in HSE06, so the constants d that involve it are uncertain.", "In every method the tetragonal cell has distorted with the cell's own period, and only 48 to 79% of the Hf and Zr that could have eight bonds keep them. That can halve its permittivity."]}, "run_times": ["one phase's search with PET-MAD, and its r²SCAN+rVV10 relaxations in our DFT code, 6 runs (96 atoms): 199 to 406 s each on 8 vCPUs (AMD EPYC, Intel Xeon).", "r²SCAN+rVV10 relaxations and responses to fields and strains, for 3 phases, in our DFT code (96 atoms): 5,564 s on 16 vCPUs (AMD EPYC).", "the phases relaxed again in r²SCAN, in our DFT code, with steps from PET-MAD (96 atoms): 351 s on 8 vCPUs (Intel Xeon).", "r²SCAN relaxations and responses to fields and strains, for 3 phases, in our DFT code (96 atoms): 1,546 s on 16 vCPUs (AMD EPYC).", "the phases relaxed again in PBEsol, in our DFT code, with steps from PET-MAD (96 atoms): 359 s on 8 vCPUs (Intel Xeon).", "PBEsol relaxations and responses to fields and strains, for 3 phases, in our DFT code (96 atoms): 3,898 s on 16 vCPUs (Intel Xeon).", "the phases relaxed again in LDA, in our DFT code, with steps from PET-MAD (96 atoms): 152 s on 8 vCPUs (AMD EPYC).", "LDA relaxations and responses to fields and strains, for 3 phases, in our DFT code (96 atoms): 1,263 s on 16 vCPUs (AMD EPYC).", "HSE06 relaxations and responses to fields and strains, for 3 phases, in our DFT code (96 atoms): 14,686 s on 16 vCPUs (Intel Xeon)."]}